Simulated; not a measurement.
{"material": "amorphous SiO₂/largely crystalline HfO₂ with an oxide layer of 50% Al and 50% Zr", "family": "dipole layers between amorphous silica and largely crystalline hafnia", "design": {"dopant": "Al", "codopant": "Zr", "share": 50}, "added_cations_1e14_per_cm2": {"Al": 3.63, "Zr": 3.63}, "method": "Learned potentials made this structure. NEP89 quenched the two films, and PET-MAD relaxed them, and then, with every mass set to 25 u, melted the middle of the stack at 5000 K, held it at 3200 K for 4.5 ps, cooled it to 1400 K in 9 ps and then to 100 K, and relaxed it. r²SCAN at 500 eV (PAW, Γ point, dipole correction) then relaxed it for up to 12 steps, towards 0.12 eV/Å. Atoms tagged 0 stayed where the potentials put them, and those tagged 2 moved as one body. The undoped stacks' and crystalline oxides' values were calculated beforehand in the DFT code, with the same PAW files. A threshold shift is the vacuum step of a blank, which is the same stack with a layer of HfO₂, less this stack's.", "check_against_measurements": "This method missed its check: for six elements, differences between mean shifts were 0.32 V off, where 0.25 was allowed and predicting no change gives 0.44. That supports a large change's direction, and not its size. The other quantities are unchecked. Measured with Al alone, in other stacks: +40 mV for each 10¹⁴/cm² (Suarez-Segovia et al., IEEE Electron Device Letters), and +0.12 V for 0.56 nm of its oxide (Zheng et al., IEEE Transactions on Electron Devices, 2022). No measured shift was compared for Zr.", "limits": "There is no silicon channel, gate metal or fixed charge, and the layer was put at the interface by hand. The potentials have no explicit long-range electrostatics. PET-MAD's energies favour large dipoles more than r²SCAN's do, so it probably exaggerates differences between layers. The slab's free faces can set its gap. The melt's height is fixed by an assumed volume for each oxide, which the added thickness mostly repeats.", "note": "This is one small glass. Its step scatters from glass to glass by 0.6 to 1.2 V, depending on the layer, so only the mean of many is a prediction. A state's shares are as the DFT code divides it among the atoms, and another division would give other shares.", "zero_of_the_shifts": "The blank only adds HfO₂ to HfO₂, which should shift nothing, yet its vacuum step lies 0.26 ± 0.05 V from that of the stack with no layer, for an unknown cause. So the zero of these shifts is unsure by about that much, and those from the blank were mostly more negative than the measured ones.", "threshold_shift_of_all_cells_V": {"mean": 0.092, "standard_error": 0.076, "cells": 128, "mean_from_the_stack_with_no_layer": 0.357}, "r2SCAN": {"vacuum_step_hafnia_less_silica_eV": -2.343, "slab_gap_eV": 3.966, "highest_filled_state_shares": {"O": 0.96, "Si": 0.03, "Hf": 0.0, "Al": 0.0, "Zr": 0.0}, "lowest_empty_state_shares": {"O": 0.39, "Si": 0.0, "Hf": 0.53, "Al": 0.0, "Zr": 0.07}, "threshold_shift_V": 1.427, "largest_force_left_eV_per_angstrom": 0.321, "dopants": {"Al": {"effective_coordination_number": 4.71, "oxygen_bond_angstrom": 1.842, "share_of_its_oxygens_on_Si": 0.4, "share_of_its_oxygens_on_Hf": 0.65}, "Zr": {"effective_coordination_number": 4.4, "oxygen_bond_angstrom": 2.035, "share_of_its_oxygens_on_Si": 0.62, "share_of_its_oxygens_on_Hf": 0.44}}, "Si_O_Si_bridges": 40, "oxygens_on_one_Si": 16, "O_O_bonds": 0}, "structure_from_the_learned_potentials": {"cell_angstrom": [10.5, 10.5, 29.0], "elements": "O O O O O O O O O O Si O O Si O Si O Si Si Si O O Si O Si Si O O O O O O O O O Si Si Si Si O O O O Si Si Si Si O O O O O O Si O Si Si Si O Si Si O O O Si O O O O O O O O O Hf O O Hf O O O O Hf Hf O Hf Hf O O O O O O O Hf Hf Hf O O O Hf O O O O Hf O O O O O Hf Hf O O O O Hf O O O Hf Hf O O Hf Hf O O O Hf O Hf O O Hf Hf O Hf O Hf O O O O Al O Zr Zr O O O O O O O O Zr Al O O Al Al O O Zr", "tags": "1111110101100110011011001100011111101000000011001010110101000101010000002122121222221111211211111221122111122212122222112121221122222111112122111111111111111111111111", "positions_angstrom": [[5.322, 2.353, 12.594], [3.291, 6.028, 16.366], [9.536, 9.872, 10.85], [1.405, 0.382, 9.872], [9.544, 3.583, 10.083], [8.501, 1.567, 11.658], [4.453, 9.65, 6.837], [9.662, 0.017, 13.379], [8.537, 1.467, 6.389], [8.602, 5.953, 13.954], [5.916, 3.494, 13.609], [7.376, 3.233, 5.076], [0.946, 4.693, 7.078], [3.667, 2.452, 12.422], [5.681, 0.183, 10.658], [6.876, 3.673, 8.999], [5.668, 2.308, 6.601], [5.806, 9.455, 11.696], [1.712, 1.936, 10.267], [7.638, 4.477, 6.117], [7.41, 4.835, 10.009], [6.98, 2.117, 9.445], [7.037, 1.801, 5.861], [3.736, 7.984, 8.896], [10.321, 0.691, 14.697], [10.43, 10.262, 9.572], [4.227, 7.091, 6.49], [0.634, 2.072, 6.669], [2.06, 8.692, 6.971], [7.325, 9.683, 12.356], [7.315, 3.332, 14.467], [4.233, 6.075, 10.782], [4.653, 9.548, 12.848], [0.624, 2.207, 11.464], [9.54, 5.936, 11.353], [10.15, 5.696, 7.101], [9.671, 5.321, 12.887], [1.544, 3.213, 7.407], [5.978, 0.838, 9.248], [6.539, 0.26, 5.484], [0.088, 8.867, 8.803], [5.784, 6.479, 8.466], [7.687, 3.846, 7.615], [4.573, 2.698, 7.727], [3.536, 7.193, 15.182], [4.881, 7.119, 9.749], [0.469, 8.68, 7.221], [9.09, 5.178, 5.976], [5.83, 4.94, 12.946], [5.279, 3.87, 8.641], [5.757, 8.133, 10.731], [10.352, 9.984, 6.445], [3.174, 2.058, 10.922], [8.696, 0.009, 12.074], [9.738, 0.863, 8.576], [9.597, 2.739, 11.466], [5.798, 6.813, 6.859], [9.026, 5.125, 10.009], [4.536, 1.378, 8.683], [9.944, 0.983, 6.975], [3.575, 8.362, 7.307], [3.695, 6.526, 13.758], [6.461, 5.6, 6.03], [9.19, 0.532, 15.843], [6.073, 9.755, 6.7], [3.019, 1.335, 13.443], [9.519, 5.755, 8.595], [6.605, 8.215, 6.548], [3.15, 3.108, 7.066], [6.627, 10.364, 8.116], [1.504, 2.949, 8.995], [10.481, 7.232, 6.704], [4.661, 1.315, 22.107], [9.904, 7.918, 19.77], [1.159, 8.036, 23.496], [1.156, 9.29, 21.913], [6.285, 5.456, 16.489], [6.408, 5.452, 22.396], [0.789, 2.036, 18.365], [1.161, 6.565, 22.109], [6.407, 4.077, 23.866], [8.155, 9.292, 21.914], [9.908, 5.454, 22.396], [4.661, 2.785, 23.498], [2.832, 10.368, 20.308], [1.12, 3.677, 19.782], [8.338, 9.478, 16.639], [6.367, 7.886, 20.026], [8.158, 6.568, 22.106], [10.097, 0.004, 20.227], [2.869, 5.121, 20.264], [1.162, 4.039, 21.916], [6.484, 10.441, 20.147], [6.347, 2.64, 20.039], [2.857, 6.423, 18.571], [1.248, 9.174, 19.715], [2.714, 1.396, 17.789], [2.91, 1.637, 23.924], [2.908, 4.078, 23.875], [2.237, 8.196, 15.263], [8.147, 3.846, 19.794], [9.904, 1.638, 23.924], [2.911, 6.889, 23.924], [9.913, 5.238, 20.172], [8.21, 2.318, 18.361], [6.4, 6.44, 18.479], [4.6, 5.237, 18.445], [6.408, 9.329, 23.872], [8.159, 1.32, 22.098], [4.659, 6.567, 22.105], [2.964, 2.638, 19.503], [9.906, 0.202, 22.397], [4.649, 3.744, 19.843], [6.407, 6.886, 23.923], [9.909, 6.888, 23.922], [4.665, 9.291, 21.911], [4.656, 4.04, 21.915], [2.908, 0.203, 22.396], [2.906, 7.86, 19.994], [7.873, 7.844, 17.99], [1.158, 1.315, 22.113], [4.571, 9.126, 19.847], [4.66, 8.036, 23.496], [9.832, 2.722, 20.227], [2.909, 9.329, 23.865], [8.159, 2.786, 23.492], [6.45, 1.215, 18.505], [5.012, 2.645, 17.841], [8.159, 4.044, 21.91], [6.413, 1.635, 23.921], [8.158, 8.037, 23.497], [9.907, 4.08, 23.868], [6.411, 0.2, 22.396], [6.444, 5.198, 20.188], [1.294, 7.656, 18.004], [9.997, 6.417, 18.425], [8.11, 8.958, 19.845], [8.526, 10.397, 18.401], [1.159, 2.788, 23.501], [4.5, 0.094, 18.425], [2.91, 5.45, 22.401], [9.904, 9.33, 23.869], [1.172, 5.154, 18.337], [8.21, 5.301, 18.27], [0.6, 5.222, 13.688], [9.722, 1.364, 19.013], [4.861, 3.398, 14.869], [0.954, 3.948, 15.203], [4.429, 4.166, 16.518], [1.579, 10.104, 17.852], [9.283, 3.757, 12.666], [0.26, 2.254, 14.61], [1.125, 10.317, 15.128], [6.428, 10.198, 16.838], [2.556, 3.137, 16.512], [4.678, 7.952, 18.068], [9.933, 8.299, 16.444], [7.981, 4.868, 15.475], [4.798, 9.48, 16.869], [3.229, 3.982, 12.696], [3.686, 0.248, 16.113], [1.1, 8.926, 16.453], [4.207, 5.468, 12.435], [9.886, 4.613, 16.191], [4.662, 8.374, 15.457], [3.27, 10.087, 14.275]]}, "structure_after_r2SCAN": {"cell_angstrom": [10.5, 10.5, 29.0], "elements": "O O O O O O O O O O Si O O Si O Si O Si Si Si O O Si O Si Si O O O O O O O O O Si Si Si Si O O O O Si Si Si Si O O O O O O Si O Si Si Si O Si Si O O O Si O O O O O O O O O Hf O O Hf O O O O Hf Hf O Hf Hf O O O O O O O Hf Hf Hf O O O Hf O O O O Hf O O O O O Hf Hf O O O O Hf O O O Hf Hf O O Hf Hf O O O Hf O Hf O O Hf Hf O Hf O Hf O O O O Al O Zr Zr O O O O O O O O Zr Al O O Al Al O O Zr", "tags": "1111110101100110011011001100011111101000000011001010110101000101010000002122121222221111211211111221122111122212122222112121221122222111112122111111111111111111111111", "positions_angstrom": [[5.396, 2.33, 12.27], [3.316, 5.89, 15.837], [9.691, 9.981, 10.978], [1.462, 0.367, 9.822], [9.563, 3.594, 10.1], [8.572, 1.631, 11.779], [4.453, 9.65, 6.837], [9.307, 0.027, 13.676], [8.537, 1.467, 6.389], [8.704, 6.008, 13.84], [6.088, 3.318, 13.383], [7.376, 3.233, 5.076], [0.946, 4.693, 7.078], [3.742, 2.415, 12.286], [5.7, 0.11, 10.605], [6.876, 3.673, 8.999], [5.668, 2.308, 6.601], [5.874, 9.358, 11.576], [1.74, 1.923, 10.215], [7.638, 4.477, 6.117], [7.419, 4.82, 10.021], [6.98, 2.118, 9.472], [7.037, 1.801, 5.861], [3.736, 7.984, 8.896], [10.431, 0.754, 14.66], [10.463, 10.273, 9.573], [4.227, 7.091, 6.49], [0.634, 2.072, 6.669], [2.06, 8.692, 6.971], [7.371, 9.635, 12.247], [7.538, 3.221, 14.142], [4.249, 5.927, 10.619], [4.696, 9.47, 12.664], [0.674, 2.159, 11.437], [9.565, 6.014, 11.255], [10.15, 5.696, 7.101], [9.816, 5.463, 12.774], [1.544, 3.213, 7.407], [5.978, 0.838, 9.248], [6.539, 0.26, 5.484], [0.088, 8.867, 8.803], [5.784, 6.479, 8.466], [7.687, 3.846, 7.615], [4.573, 2.698, 7.727], [3.561, 7.124, 14.748], [4.869, 7.069, 9.695], [0.469, 8.68, 7.221], [9.09, 5.178, 5.976], [5.862, 4.823, 12.888], [5.279, 3.87, 8.641], [5.802, 8.015, 10.682], [10.352, 9.984, 6.445], [3.211, 2.16, 10.788], [8.696, 0.048, 12.126], [9.738, 0.863, 8.576], [9.685, 2.776, 11.484], [5.798, 6.813, 6.859], [9.026, 5.128, 9.985], [4.536, 1.378, 8.683], [9.944, 0.983, 6.975], [3.575, 8.362, 7.307], [3.717, 6.571, 13.298], [6.461, 5.6, 6.03], [9.687, 0.59, 16.106], [6.073, 9.755, 6.7], [3.039, 1.279, 13.194], [9.519, 5.755, 8.595], [6.605, 8.215, 6.548], [3.15, 3.108, 7.066], [6.627, 10.364, 8.116], [1.504, 2.949, 8.995], [10.481, 7.232, 6.704], [4.762, 1.169, 21.524], [9.93, 7.758, 19.079], [1.26, 7.89, 22.914], [1.257, 9.144, 21.331], [6.328, 5.352, 15.963], [6.508, 5.305, 21.814], [0.944, 1.95, 17.764], [1.262, 6.418, 21.526], [6.508, 3.93, 23.284], [8.256, 9.146, 21.331], [10.009, 5.307, 21.814], [4.761, 2.638, 22.916], [2.932, 10.251, 19.727], [1.19, 3.489, 19.222], [8.406, 9.477, 16.079], [6.479, 7.727, 19.518], [8.259, 6.421, 21.524], [10.198, -0.143, 19.555], [3.022, 4.999, 19.727], [1.263, 3.892, 21.334], [6.503, 10.298, 19.64], [6.476, 2.506, 19.502], [2.988, 6.311, 18.074], [1.297, 9.045, 19.152], [2.856, 1.298, 17.31], [3.011, 1.491, 23.342], [3.009, 3.932, 23.292], [2.257, 8.111, 14.823], [8.237, 3.735, 19.174], [10.005, 1.492, 23.341], [3.011, 6.742, 23.342], [10.021, 5.057, 19.55], [8.212, 2.355, 17.631], [6.461, 6.39, 17.919], [4.702, 5.134, 17.895], [6.509, 9.182, 23.289], [8.26, 1.174, 21.515], [4.76, 6.42, 21.522], [3.048, 2.504, 19.044], [10.007, 0.056, 21.815], [4.751, 3.626, 19.284], [6.508, 6.739, 23.341], [10.009, 6.742, 23.34], [4.766, 9.145, 21.329], [4.757, 3.893, 21.333], [3.009, 0.056, 21.814], [2.985, 7.737, 19.478], [7.726, 7.946, 17.322], [1.258, 1.168, 21.531], [4.659, 9.006, 19.305], [4.761, 7.89, 22.914], [9.867, 2.531, 19.509], [3.01, 9.183, 23.283], [8.259, 2.64, 22.91], [6.547, 1.109, 17.993], [5.026, 2.542, 17.386], [8.26, 3.898, 21.328], [6.514, 1.489, 23.338], [8.259, 7.89, 22.915], [10.008, 3.933, 23.285], [6.512, 0.053, 21.813], [6.542, 5.062, 19.602], [1.407, 7.502, 17.442], [10.203, 6.195, 17.756], [8.19, 8.833, 19.258], [8.37, 10.386, 17.935], [1.259, 2.642, 22.918], [4.664, -0.024, 17.89], [3.01, 5.304, 21.818], [10.004, 9.183, 23.286], [1.376, 4.994, 17.825], [8.282, 5.3, 17.646], [0.796, 5.47, 13.463], [9.781, 1.237, 18.145], [5.16, 2.915, 14.657], [1.179, 4.008, 14.819], [4.546, 4.056, 16.006], [1.72, 9.967, 17.35], [9.548, 3.858, 12.66], [0.339, 2.281, 14.417], [1.176, 10.243, 14.708], [6.519, 10.212, 16.144], [2.689, 3.086, 16.023], [4.761, 7.836, 17.561], [9.97, 8.238, 16.009], [8.13, 4.745, 15.238], [4.932, 9.429, 16.347], [3.282, 3.908, 12.753], [3.757, 0.172, 15.677], [1.146, 8.815, 16.014], [4.287, 5.343, 12.247], [10.15, 4.766, 15.91], [4.692, 8.263, 15.05], [3.246, 9.98, 13.902]]}, "run_times": ["melt and quench of 2 cells with the learned potential PET-MAD, 64 runs (166 atoms): 2,160 to 4,729 s each on 4 vCPUs (Intel Xeon).", "r²SCAN relaxation, 128 runs (166 atoms): 83 to 837 s each on 16 vCPUs (AMD EPYC, Intel Xeon).", "HSE06 single point, 4 runs (166 atoms): 379 to 714 s each on 16 vCPUs (AMD EPYC, Intel Xeon)."]}